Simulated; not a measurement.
{"step": "Ni(CH3N(CH3)CHCH(CH3)O)(dmap)* → Ni(dmap)* + CH3N(CH3)CHCH(CH3)O*", "abbreviations": {"dmap": "1-dimethylamino-2-propoxide, C5H12NO"}, "face": "NiSi₂(111)", "about": "Part of a network of reactions for the thermal atomic layer deposition of NiSi2 on itself. The slab was cut from the crystal at rev-vdW-DF2's lattice (a = 5.437 Å), and is 10.9 Å thick, with its lowest 50% of atoms held and Si outermost. In rev-vdW-DF2 it had the lowest surface energy of 18 endings of 9 low-index faces that aren't polar, each in its smallest cell, at chemical potentials midway between those of the film's equilibria with its two neighbouring solids. In rev-vdW-DF2's tests of this slab with Cl, CO and an adatom, a finer k-mesh than the energies' moved an energy of adsorption by up to 0.02 eV (2.5%), a wider cell (where the site was the same) by 0.009 eV (1.1%), and more held layers by 0.01 eV (1.2%), where the percentages are of those energies' mean size.", "method": "Plane-wave PAW DFT in our DFT code. rev-vdW-DF2 made the structures and vibrations, from starts that learned potentials proposed, and r²SCAN+rVV10, optB88-vdW and RPBE are single points on those structures. optB88-vdW is close kin to rev-vdW-DF2, so their agreement shows little, and RPBE has no dispersion, so it binds large fragments too weakly. A star marks what is adsorbed. Each fragment is alone in its cell on a clean face, where a film that grows is crowded and rough. Energies are electronic, with no zero-point energy unless they say so. The slab is Ni48Si96, with its lowest 72 atoms held, in a cell of 1.54 nm² by 30 Å, with a dipole correction. Its k-mesh is 2×2 shifted for structures and 2×2 shifted for energies, which are extrapolated from a Gaussian smearing of 0.2 eV. Each energy had a search for lower electronic states. rev-vdW-DF2's also tested for a magnet, and the other methods have spin only where it found one. Wavenumbers are with the slab held still, so by the reduced mass the stretch of a bond to one of its atoms is too low, by up to about half where that atom is much the lighter. Reactants and products are each at their lowest found, and apart, from runs that aren't among those timed here. Atoms count as bonded within 1.22 times the sum of their covalent radii plus 0.1 Å, and hollows of different stacking aren't told apart.", "search": "The learned potential PET-MAD began 32 scans, and refined the lowest, which it also tried at 24 other places. Another learned potential climbed from 32 copies of the lowest tops. DFT tried 2 of the lowest paths, and a lower one may exist. Moves between sites and conformers are taken to be faster than the step. One calculator jumped between all these structures, which is the likely cause of any warning on its trajectory's energy.", "known_errors": ["Against 15 barriers of small molecules on Ru, Rh, Ir and NiAl, derived from measurements (three are those of functionals that match molecular beams, one of them RPBE), the mean absolute error was 0.41 eV (46% of the mean size) in rev-vdW-DF2, 0.50 (55%) in r²SCAN+rVV10, 0.35 (39%) in optB88-vdW and 0.16 (18%) in RPBE. On average rev-vdW-DF2 put the 7 from the gas 0.56 eV (77%) too low, the 5 splittings on the surface 0.29 eV (31%) too low and the 3 recombinations 0.28 eV (22%) too high. In rev-vdW-DF2, 29 differences between them of over 0.2 eV (0.87 on average) were 58% off, and 86% had the right sign. So rev-vdW-DF2 missed our pass mark (0.2 eV and 25%, with differences under 50% off and 85% right in sign). RPBE met it. Trends between faces are barely tested. No measured case had a halogen, a precursor or a large ligand, or was on Mo or a silicide.", "In all 26 whole reactions that were checked against tabulated enthalpies (of metal halides, carbonyls and RuO₄), all four methods put the way from the gaseous precursor to the film too far uphill, by a mean 1.6 to 1.9 eV a molecule (47% to 57% of the mean size). Their spread doesn't show this error, and how it's shared among the steps is unknown.", "A random 162 steps were searched again on PET-MAD alone, about three times as hard and from another seed. In rev-vdW-DF2 its top was over 0.1 eV lower (about 14% of a typical barrier) in 24, and that much higher in 11. Only 10 of the lower ones were converged saddles that lead to the products, and those were at most 0.5 eV lower.", "As a test of the program alone, VASP made r²SCAN+rVV10 single points on the same structures for 1099 steps of smaller fragments without spin. Its barriers differed from our DFT code's by a mean 0.004 eV (0.6% of their mean size), and by at most 0.03."], "outcome": "The top is a saddle that was converged on DFT's forces, with a negative curvature along its mode. DFT relaxations from its two sides gave the structures before and after it. Those could stop at 0.05 eV/Å, so either may be a shelf and no true minimum.", "top_above_the_reactants_eV": {"rev-vdW-DF2": 0.09, "r²SCAN+rVV10": 0.31, "optB88-vdW": 0.06, "RPBE": -0.25, "range": "0.56 eV, 315% of their mean size (0.25 eV without RPBE)"}, "reaction_energy_eV": {"rev-vdW-DF2": -1.33, "r²SCAN+rVV10": -1.2, "optB88-vdW": -1.25, "RPBE": -1.69, "range": "0.49 eV, 36% of their mean size (0.13 eV without RPBE)", "signs": "agree"}, "rates": {"about": "By transition-state theory, at kT/h over the highest in free energy of the top and the two sides, with no tunnelling, diffusion or count of equivalent paths. Where two fragments meet, a constant is per site, and is to be multiplied by both coverages. The adsorbate's atoms vibrate harmonically on a rigid slab, with imaginary modes and those under 50 cm⁻¹ raised to that, which understates the entropy of what is loosely bound.", "°C": [200, 300, 400], "forward": {"rev-vdW-DF2_zero_point_change_to_the_top_eV": -0.05, "rev-vdW-DF2_prefactor_over_the_top_at_300_°C_per_s": "7.3e+13", "log10_rate_constant_per_s": {"rev-vdW-DF2": [13.0, 13.1, 13.1], "r²SCAN+rVV10": [11.1, 11.6, 12.0], "optB88-vdW": [13.0, 13.1, 13.1], "RPBE": [13.0, 13.1, 13.1], "range": [1.9, 1.5, 1.1], "range_without_RPBE": [1.9, 1.5, 1.1]}}, "backward": {"rev-vdW-DF2_zero_point_change_to_the_top_eV": -0.03, "rev-vdW-DF2_prefactor_over_the_top_at_300_°C_per_s": "1.1e+13", "log10_rate_constant_per_s": {"rev-vdW-DF2": [-2.2, 0.4, 2.2], "r²SCAN+rVV10": [-2.7, 0.1, 2.0], "optB88-vdW": [-1.3, 1.1, 2.8], "RPBE": [-6.0, -2.8, -0.5], "range": [4.7, 3.9, 3.3], "range_without_RPBE": [1.4, 1.0, 0.8]}}}, "in_rev-vdW-DF2": {"apart": {"Ni(CH3N(CH3)CHCH(CH3)O)(dmap)*": "Ni to 1 Ni and 2 Si; O to 1 Si (×2); N to 1 Si", "Ni(dmap)*": "Ni to 3 Ni and 4 Si; O to 1 Si", "CH3N(CH3)CHCH(CH3)O*": "O to 1 Si; C to 1 Si"}, "along_the_path": {"before": {"eV_against_the_top_on_the_structures_mesh": -0.05, "parting_Ni1–O27_Å": 2.2, "bonded": "Ni to 1 Ni and 2 Si; O to 1 Si (×2); C to 1 Si"}, "top": {"eV_against_the_top_on_the_structures_mesh": 0.0, "parting_Ni1–O27_Å": 2.59, "bonded": "Ni to 1 Ni and 2 Si; O to 1 Si (×2); C to 1 Si"}, "after": {"eV_against_the_top_on_the_structures_mesh": -1.23, "parting_Ni1–O27_Å": 3.3, "bonded": "Ni to 3 Ni and 4 Si; O to 1 Si (×2); C to 1 Si"}}, "at_the_top": {"bonds_to_the_slab_Å": {"Ni1–Si(s)": [2.19, 2.45], "Ni1–Ni(s)": [2.44], "O8–Si(s)": [1.68], "O27–Si(s)": [1.69], "C28–Si(s)": [2.0]}, "own_bonds_Å": {"C2–C6": 1.52, "C6–O8": 1.43, "C6–C9": 1.55, "Ni1–N12": 2.02, "C9–N12": 1.49, "N12–C13": 1.48, "N12–C17": 1.49, "C21–C25": 1.53, "C25–O27": 1.44, "C25–C28": 1.58, "C28–N30": 1.46, "N30–C31": 1.45, "N30–C35": 1.45}, "bader_charge_e": -1.93, "bader_charges_e": {"Ni1": 0.09, "C2": 0.03, "C6": 0.5, "O8": -1.33, "C9": 0.29, "N12": -0.93, "C13": 0.29, "C17": 0.29, "C21": 0.03, "C25": 0.5, "O27": -1.34, "C28": -0.22, "N30": -0.97, "C31": 0.34, "C35": 0.34}, "work_function_eV": {"clean": 4.74, "with_it": 3.57}, "d_band_centre_of_the_bonded_atoms_when_clean_eV": -2.66, "largest_move_of_a_slab_atom_Å": 0.21, "wavenumbers_cm-1": "39i 47 58 61 73 75 96 106 111 121 145 152 158 187 196 207 210 215 228 229 234 258 266 289 293 317 324 335 348 362 404 423 434 469 474 562 580 633 650 803 821 847 855 900 910 940 975 989 1001 1009 1023 1036 1041 1065 1071 1082 1085 1115 1118 1136 1154 1169 1188 1221 1260 1267 1273 1304 1316 1320 1335 1339 1349 1363 1387 1389 1409 1411 1416 1421 1423 1427 1433 1436 1437 1438 1439 1443 1449 1454 1463 2805 2844 2848 2873 2888 2890 2894 2905 2945 2947 2953 2953 2966 2993 2996 3009 3014 3017 3026 3028 3036 3047 3066", "structure_Å": "Ni1 0.00 0.00 1.34; C2 1.74 -3.75 3.75; H3 1.14 -4.36 4.44; H4 2.54 -4.39 3.33; H5 2.21 -2.93 4.30; C6 0.87 -3.24 2.60; H7 0.47 -4.13 2.07; O8 1.69 -2.48 1.72; C9 -0.38 -2.44 3.03; H10 -0.70 -2.80 4.03; H11 -1.19 -2.65 2.32; N12 -0.26 -0.95 3.09; C13 0.82 -0.54 4.02; H14 0.70 -1.04 5.00; H15 0.76 0.54 4.16; H16 1.79 -0.79 3.58; C17 -1.55 -0.44 3.62; H18 -1.73 -0.81 4.64; H19 -1.53 0.66 3.63; H20 -2.37 -0.77 2.96; C21 2.70 2.68 3.77; H22 2.40 1.78 4.30; H23 2.67 3.53 4.46; H24 3.73 2.54 3.40; C25 1.78 2.95 2.57; H26 0.73 3.05 2.90; O27 1.85 1.76 1.76; C28 2.20 4.35 1.97; H29 3.30 4.34 1.90; N30 1.83 5.34 2.97; C31 0.48 5.84 2.92; H32 0.22 6.32 3.88; H33 -0.24 5.03 2.73; H34 0.33 6.60 2.11; C35 2.82 6.37 3.24; H36 2.90 7.11 2.42; H37 3.81 5.91 3.38; H38 2.54 6.90 4.16; Ni(s) -0.43 1.15 -0.78; Si(s) -1.53 -0.80 -0.02; Si(s) 1.76 1.24 0.16; Si(s) 1.74 -2.66 0.05; Si(s) 1.79 4.84 0.08"}}, "notes": ["Whatever has over nine atoms other than H is in a wider cell than the rest. Each energy is taken against its own cell's clean slab.", "In RPBE the top lies below the reactants or the products, so the barrier is only the rise to the higher of those."], "run_times": ["a search for a fragment's poses with the learned potential PET-MAD (182 atoms): 2,449 s on 16 vCPUs (AMD EPYC).", "a search for a step's saddles with the learned potential PET-MAD (182 atoms): 3,390 s on 16 vCPUs (AMD EPYC).", "rev-vdW-DF2 search for a saddle and its ends in our DFT code, with the learned potential PET-MAD choosing the steps (182 atoms): 1,357 s on 16 vCPUs (AMD EPYC).", "rev-vdW-DF2 relaxation of a slab in our DFT code (144 atoms): 56 s on 16 vCPUs (AMD EPYC).", "rev-vdW-DF2 single point on a slab in our DFT code, with a search for lower electronic states, 3 runs (144 to 182 atoms): 43 to 917 s each on 16 vCPUs (AMD EPYC, Intel Xeon).", "r²SCAN+rVV10 single point on a slab in our DFT code, with a search for lower electronic states, 2 runs (144 to 182 atoms): 229 to 250 s each on 16 vCPUs (AMD EPYC).", "optB88-vdW single point on a slab in our DFT code, with a search for lower electronic states, 2 runs (144 to 182 atoms): 49 to 86 s each on 16 vCPUs (AMD EPYC).", "RPBE single point on a slab in our DFT code, with a search for lower electronic states, 2 runs (144 to 182 atoms): 35 to 60 s each on 16 vCPUs (AMD EPYC).", "searches for saddles and their ends with a learned potential, and not DFT (182 atoms): 29 s on one shared H100.", "rev-vdW-DF2 force constants of an adsorbate by finite differences in our DFT code, 7 runs (182 atoms): 984 to 3,879 s each on 16 vCPUs (AMD EPYC, Intel Xeon)."]}